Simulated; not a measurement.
{"formula": "CsRbPtF6", "space_group": "P-31c", "property": "refractive index and optical absorption", "method": {"name": "r²SCAN by independent particles, moved to HSE06's gap, without excitons, local fields, phonons or spin–orbit coupling", "program": "dft", "known_error": "In our tests on 54 crystals with direct gaps over 1.2 eV, it missed the refractive index measured below the gap by 3% on average, while Abbe numbers were about a quarter too high, and absorption near the edge was often only half the measured."}, "notes": ["If p, d or f levels of Pt form a band edge, spin–orbit coupling mixes them, which can brighten a weak or forbidden transition, though not one that parity forbids.", "If this gap lies between the filled and the empty d levels of Pt, excitations within that shell can absorb light far below it.", "The onsets share the error of HSE06's gap. We have no test on such crystals, and in our tests on nine compounds of Pd, Pt or Ir without moments, none an oxide, fluoride or chloride, HSE06 missed the measured gap by 0.3 eV on average, either way.", "The remaining notes are on the crystal's structure and ground state.", "In our tests on compounds of Rh, Ir, Pd, Pt or Au with oxygen or a halogen, the gap in r²SCAN was typically 30 to 50% narrower than HSE06's, which may itself be too wide.", "With spin–orbit coupling a gap in r²SCAN is usually too narrow, so it needn't be nearer the real one than the gap without."], "caution": "Some of these results are doubtful; see the notes after them.", "values": {"refractive_index_at_long_wavelengths": 1.5, "electronic_permittivity": 2.25, "refractive_index_at_589_nm": 1.51, "refractive_index_at_589_nm_by_polarisation": {"across c": 1.52, "along c": 1.5}, "birefringence_at_long_wavelengths": 0.016, "birefringence_at_589_nm": 0.017, "abbe_number": 56, "onset_of_direct_absorption_at_1_per_μm_eV": 5.16, "onset_above_band_gap_eV": 0.08, "onset_of_direct_absorption_at_10_per_μm_eV": 7.6, "direct_absorption_at_589_nm_per_μm": 0, "efficiency_of_an_ideal_solar_cell_0.5_μm_thick_by_direct_absorption_percent": 0.0}, "structure": {"cell": {"a": 6.749, "c": 9.767}, "sites": [["Cs", "2b", 0, 0, 0], ["Rb", "2c", "1/3", "2/3", 0.25], ["Pt", "2d", "2/3", "1/3", 0.25], ["F", "12i", 0.0938, 0.428, 0.6384]], "relaxed_in": "r²SCAN", "starting_structure": "a calculated one from the Alexandria database"}, "ground_state": {"method": "r²SCAN", "program": "dft", "energy_above_hull_meV_per_atom": 58, "magnetic_order": "none"}, "notes_on_the_results": {"notes": ["Every transition is moved up by 1.69 eV, which makes the least direct gap 5.09 eV, as in HSE06. That is also its band gap, to within 0.02 eV.", "The transition across r²SCAN's least direct gap, at Γ, is forbidden or nearly so: its Kane energy 2|p|²/m is under 0.01 eV. The first transition at that point whose mean Kane energy is 1 eV or more lies 2.53 eV higher.", "The polarisations' onsets lie close together: their spread, from where one reaches 1 per μm to where all do, is 0.01 eV.", "Up to 12 eV, the mean ε₂, smoothed by 0.1 eV, has peaks of 3.8 at 7.9 eV and 9.4 at 8.9 eV.", "Spin–orbit coupling, which is left out, narrows the least direct gap by 0.30 eV, and may move the onsets by as much."]}, "run_times": {"this_property": ["HSE06 single point with band energies (18 atoms, 18 k-points, bands at 4 k-points): 13 s on 16 vCPUs (AMD EPYC).", "r²SCAN single point with independent-particle optics (18 atoms, 48 k-points, 161 bands, k·p interpolation between the k-points): 27 s on 4 vCPUs (AMD EPYC).", "r²SCAN single point with independent-particle optics (18 atoms, 48 k-points, 1 k-point for the optics, 44 empty bands): 11 s on 4 vCPUs (AMD EPYC).", "Together these used 6.0 vCPU-minutes."]}}